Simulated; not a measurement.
{"formula": "AgBi5Te8", "space_group": "F-43m", "property": "effective masses", "method": {"name": "r²SCAN+rVV10 without spin–orbit coupling or phonons, as the bare bands' conductivity masses, averaged over each edge's carriers at 300 K", "program": "The DFT code and BoltzTraP2 26.3.1", "known_error": "In our tests on two lead chalcogenides, of whose gaps spin–orbit coupling takes much, masses without it were about four times the measured ones or more."}, "notes": ["The distance to the next band is the least at one k-point, among the states within 0.1 eV of the edge.", "Coordinates of k are in the reciprocal axes of the conventional cell.", "The remaining notes are on the crystal's structure and ground state.", "The ground state's two gaps alone don't show whether spin–orbit coupling has inverted the bands.", "r²SCAN+rVV10 puts Cu's and Ag's filled d levels too high, so such a compound's gap is typically 0.6 to 1.1 eV too narrow, and can close.", "With spin–orbit coupling a gap in r²SCAN+rVV10 is usually too narrow, unless the bands are inverted, so it needn't be nearer the real one than the gap without."], "caution": "Some of these results are doubtful; see the notes after them.", "values": {"electron_mass_mₑ": 0.36, "electron_density_of_states_mass_mₑ": 0.82, "effective_density_of_conduction_states_at_300_K_per_cm3": 1.9e+19, "conduction_bottom_at": "X", "distance_to_the_next_conduction_band_eV": 0.32, "hole_mass_mₑ": 1.2, "hole_density_of_states_mass_mₑ": 6.1, "effective_density_of_valence_states_at_300_K_per_cm3": 3.8e+20, "valence_top_at": "near k = (0.63, 0.63, 0)", "distance_to_the_next_valence_band_eV": 0.11}, "structure": {"cell": {"a": 12.811}, "sites": [["Ag", "4a", 0, 0, 0], ["Bi", "4c", 0.25, 0.25, 0.25], ["Bi", "16e", 0.6308, 0.6308, 0.6308], ["Te", "16e", 0.3843, 0.3843, 0.3843], ["Te", "16e", 0.8728, 0.8728, 0.8728]], "relaxed_in": "r²SCAN+rVV10", "starting_structure": "a calculated one from the Alexandria database"}, "ground_state": {"method": "r²SCAN+rVV10", "program": "dft", "energy_above_hull_meV_per_atom": 90, "magnetic_order": "none"}, "notes_on_the_results": {"notes": ["Spin–orbit coupling, which is left out, takes much of HSE06's least direct gap, so the real masses may be far from these, and even several times lighter.", "The valence band comes within 0.02 eV of its top at W too.", "Spin–orbit coupling may invert these bands, which would make these masses false."]}, "run_times": {"this_property": ["r²SCAN+rVV10 single point with band energies, 2 runs (14 atoms, 16 k-points): 13 s (bands at 1 k-point) and 18 s (bands at 10 k-points) on 4 vCPUs (AMD EPYC).", "r²SCAN+rVV10 single point with band energies, 5 runs (14 atoms, 16 k-points): from 27 s (bands at 75 k-points) to 2.1 min (bands at 320 k-points) on 16 vCPUs (AMD EPYC), summing to 5.2 min.", "BoltzTraP2, band interpolation and Boltzmann transport (14 atoms, 7 bands, 309 irreducible k-points): 6 s on 4 vCPUs (AMD EPYC).", "Together these used 86 vCPU-minutes."]}}